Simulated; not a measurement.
{"material": "amorphous Ti₈₅Hf₁₅ oxide", "nominal_atomic_percent": {"Hf": 5.0, "O": 66.67, "Ti": 28.33}, "how_its_cells_were_made": "The learned potential PET-MAD-S 1.6 cooled 6 melts of about 99 atoms (starting temperature 2700 to 3600 K) at 59 to 79 K/ps, with its pressure corrected to DFT's, to 45% of their starting temperature, and then to 300 K in a few ps. VASP, in r²SCAN+rVV10 without spin, then relaxed each glass's atoms and volume at 0 K. Springs kept the hot anions from pairing. So fast a quench leaves more disorder than a real glass has, and the composition may really crystallise or unmix.", "cells": 6, "density": {"method": "The volume that VASP's r²SCAN+rVV10 gave after the learned potential's quench.", "known_error": "It was 4% from the measured density (root mean square) in 45 oxide glasses and dense films.", "g_per_cm3": 4.77}, "thermal_conductivity": {"method": "Calculated by the harmonic theory of Allen and Feldman, in r²SCAN+rVV10 without spin, by our plane-wave PAW DFT code. That relaxed each cell's atoms again at its volume, to 0.003 eV/Å, and found its force constants by perturbation theory, at 500 eV and Γ. They were interpolated to 4×4×4 wavevectors, with the long-ranged forces of the Born charges. A mode's diffusivity sums its couplings to the others by the heat flux, and we gave that sum's delta function a Gaussian's standard deviation of 1.2 to 1.3 meV, which is four spacings of the lower half of the modes. The modes have Bose–Einstein statistics, and the structure is frozen at every temperature. Anharmonicity, the long free paths of sound waves, any electrons' heat and a film's interfaces are left out.", "known_error": "It usually reads low, and it failed its check on films. For about 55 bulk oxide glasses at room temperature, it gave a median 0.8 of the measured value, and 0.65 to 1.1 for eight in ten. About a quarter of those were measured as diffusivities, which we multiplied by our own heat capacities. For 19 oxide and nitride films the median was 0.8 too, but that range was 0.5 to 1.6, and it predicted the changes between one laboratory's films no better than assuming none. In–Zn and In–Ga–Zn oxides read 0.45 to 0.75, and no oxide of Hf or Zr could be checked. Other temperatures are nearly unchecked, and the cold values can be much lower still, as Si₃N₄'s was at 100 K.", "numerical_tests": "In tests on three to fourteen oxide cells each, other k-points, a higher cutoff or HSE06 moved the value at 300 K by under 2%. Twice the atoms moved Al₂O₃'s by 2%, and SiO₂'s by −1 ± 8%. VASP's force constants, with our own sum, agreed within 3% in two cells.", "at_300_k_w_per_m_k": 1.09, "its_standard_error_over_the_cells": 0.02, "by_cell_at_300_k_w_per_m_k": {"1": 1.09, "2": 1.14, "3": 1.11, "4": 1.06, "5": 1.0, "6": 1.11}, "thermal_diffusivity_at_300_k_mm2_per_s": 0.416, "by_temperature_w_per_m_k": {"100 K": 0.473, "150 K": 0.703, "200 K": 0.874, "250 K": 0.997, "300 K": 1.09, "400 K": 1.2, "500 K": 1.26, "600 K": 1.3}}, "minimum_thermal_conductivity": {"method": "Cahill and Pohl's formula, for comparison, with the speeds of sound from Voigt's averages of VASP's r²SCAN+rVV10 elastic constants. For those a learned potential proposed how the ions follow a strain.", "known_error": "For about 75 oxides and nitrides, the value at 300 K was a median 1.0 times the measured one, and 0.7 to 1.6 for eight in ten. Such cells' Young's moduli average about a fifth under the measured ones, so the speeds are probably a tenth low.", "longitudinal_and_transverse_speeds_km_per_s": [5.99, 3.13], "at_300_k_w_per_m_k": 1.1, "at_high_temperature_w_per_m_k": 1.3}, "thermodynamics": {"method": "Our harmonic sums over the same r²SCAN+rVV10 modes of our DFT code, at constant volume.", "known_error": "They weren't checked against measurements. They leave out anharmonicity, expansion, the glass transition and the configurational entropy.", "heat_capacity_j_per_g_k": {"100 K": 0.198, "150 K": 0.321, "200 K": 0.419, "250 K": 0.493, "300 K": 0.548, "400 K": 0.619, "500 K": 0.66, "600 K": 0.685}, "vibrational_entropy_at_300_k_j_per_k_and_mole_of_atoms": 17.5, "zero_point_energy_mev_per_atom": 74.0}, "vibrations": {"method": "Our sums over the same harmonic r²SCAN+rVV10 modes and Allen–Feldman diffusivities of our DFT code, with the cells pooled. A participation ratio is 1 where all atoms share a mode's energy equally.", "known_error": "They weren't checked against measurements. In four cells of various glasses, VASP's wavenumbers agreed within about 5 cm⁻¹ (root mean square). So small a cell describes the lowest band poorly, and overstates a localised mode's participation ratio.", "columns": ["per cent of the modes", "their mean diffusivity in mm²/s", "per cent of the conductivity at 300 K", "their mean participation ratio at Γ", "per cent of the infrared intensity at Γ, by the Born charges of every cell"], "by_wavenumber_per_cm": {"0 to 50": [1.0, 1.198, 3.8, 0.18, 0.1], "50 to 100": [4.6, 0.611, 9.2, 0.22, 0.6], "100 to 150": [7.2, 0.494, 11.4, 0.34, 1.6], "150 to 200": [8.2, 0.466, 11.9, 0.44, 2.8], "200 to 250": [8.9, 0.454, 12.1, 0.46, 5.8], "250 to 300": [8.8, 0.433, 10.9, 0.46, 8.8], "300 to 350": [8.3, 0.398, 9.0, 0.46, 10.6], "350 to 400": [7.7, 0.362, 7.1, 0.45, 8.7], "400 to 450": [7.4, 0.333, 5.8, 0.44, 11.0], "450 to 500": [7.2, 0.322, 5.1, 0.41, 11.9], "500 to 550": [6.5, 0.301, 3.9, 0.39, 11.7], "550 to 600": [5.4, 0.291, 2.8, 0.36, 7.3], "600 to 650": [4.7, 0.28, 2.2, 0.31, 6.3], "650 to 700": [3.1, 0.261, 1.2, 0.29, 3.6], "700 to 750": [2.6, 0.339, 1.1, 0.32, 2.2], "750 to 800": [2.7, 0.342, 1.1, 0.29, 2.1], "800 to 850": [2.6, 0.305, 0.8, 0.23, 1.8], "850 to 900": [1.8, 0.295, 0.5, 0.17, 1.6], "900 to 950": [1.1, 0.251, 0.2, 0.09, 1.3], "950 to 1000": [0.2, 0.251, 0.0, 0.07, 0.2]}}, "dielectric_response": {"method": "Perturbation theory in r²SCAN+rVV10 by our DFT code, on a shifted 2×2×2 mesh, with the ions' part from the harmonic modes at Γ. One soft mode can dominate that part in a cell, so these are medians over every cell.", "known_error": "These weren't themselves checked against measurements. In 356 oxide cells both constants were a median 2% above those of a method in VASP, whose static constant erred by about 25% against measured oxides. That one was 1.6 to 1.8 times too high for five of nine films with much La or Zr, and only 0.4 to 0.6 of the four highest measured constants, those of Nb₂O₅, SrTa₂O₆, LaLuO₃ and a bismuth borate.", "electronic_dielectric_constant": 5.39, "static_dielectric_constant": 29.2, "mean_born_charges_e": {"Hf": 5.46, "O": -2.64, "Ti": 5.25}}, "run_times": ["r²SCAN+rVV10 relaxation, perturbation theory with a field and Allen–Feldman sums in our DFT code, 6 runs (99 atoms): 522 to 671 s each on 16 vCPUs (AMD EPYC)."]}